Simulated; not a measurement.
{"material": "amorphous Al₆₀Hf₄₀ oxynitride with 30% N", "family": "amorphous high-κ oxides", "design": {"base": "Al", "second": "Hf", "second_percent": 40, "third": null, "third_percent": 0, "fourth": null, "fourth_percent": 0, "nitrogen": 30}, "nominal_atomic_percent": {"Al": 24.21, "Hf": 16.14, "N": 17.89, "O": 41.75}, "method": "One cell of this glass, which learned potentials quenched from the melt and DFT then relaxed. One cell's values scatter about the glass's. Springs kept the hot anions from pairing. So fast a quench leaves more disorder than a real glass has, and the composition may really crystallise or unmix. VASP then calculated the cells in r²SCAN+rVV10 at one k-point, without spin. A cell counts as relaxed if no force is over 0.15 eV/Å. A learned potential proposes how the ions follow a strain or a field, and directions in which it slides are pinned. That can leave one cell's modulus a fifth too high. The moduli are Voigt's averages, an upper bound. Neighbours are counted within 1.32 times the cation's usual distance to its three nearest anions, and their means are over the cations. The mean bond length averages each kind of bond's median. The formation energy is from the elements' crystals and molecules, whose runs had their own cutoff and k-meshes, with no correction. The electrons' responses are plain r²SCAN's. The spectrum is of independent electrons on a finer mesh, with the empty bands raised by HSE06's shift. Tauc's line is fitted where α is 30,000 to 200,000 per cm, and no gap is given where it ends well below the cells' lowest transitions. The index is at 633 nm, from ε∞ in a finite field, with that spectrum's dispersion.", "check_against_measurements": {"summary": "Against measurements on dense films and bulk glasses of oxides and oxynitrides, this method's mean error, and its root-mean-square error in a change, were: density 1% low and 5% (45 cases); Young's modulus 18% low and 21% (29 cases); index 1% high and 3% (34 cases); dielectric constant κ 3% low and 37% (76 cases); Tauc gap 13% low and 23% (31 cases, and 1 with no value). Over amorphous materials of all sorts, they were 1% high and 2% for 50 bond lengths, and 1% high and 13% for 53 coordination numbers. No formation energy or thermal conductivity was compared.", "properties": {"density": {"bar": "met", "least_change_taken_as_resolved": "12%"}, "Young's modulus": {"bar": "missed, with an error in a change of 21% (23% among films), against a bar of 11% and 64% for predicting no change", "least_change_taken_as_resolved": "26%"}, "refractive index": {"bar": "missed, with an error in a change of 4.1% among films, against a bar of 3.5% and 19% for predicting no change", "least_change_taken_as_resolved": "7%"}, "dielectric constant κ": {"bar": "missed, with an error in a change of 37% (45% among films), against a bar of 15% and 90% for predicting no change", "least_change_taken_as_resolved": "57%"}, "Tauc gap": {"bar": "missed, with an error in a change of 23%, against a bar of 9% and 39% for predicting no change", "least_change_taken_as_resolved": "26%"}, "mean bond length": {"bar": "missed, with an error in a change of 2.7% among films, against a bar of 2% and 22% for predicting no change", "least_change_taken_as_resolved": "4%"}, "mean coordination number": {"bar": "missed, with an error in a change of 13% (15% among films), against a bar of 10% and 69% for predicting no change", "least_change_taken_as_resolved": "17%"}}}, "atoms_in_the_cell": {"Al": 24, "Hf": 16, "N": 18, "O": 41}, "density_g_per_cm3": 6.263, "youngs_modulus_gpa": 171.092, "mean_coordination": 5.0, "mean_bond_length_angstrom": 1.982, "formation_energy_ev_per_atom": -2.782, "static_dielectric_constant": 12.9, "refractive_index": 2.036, "tauc_gap_ev": 4.241, "bulk_modulus_gpa": 119.983, "shear_modulus_gpa": 67.768, "electronic_dielectric_constant": 4.002, "hse06_gap_between_levels_at_gamma_ev": 3.909, "failures": [], "structure_from_the_learned_potential": {"cubic_cell_side_angstrom": 10.563, "positions_angstrom": {"Al": [[9.825, 0.745, 5.982], [6.408, 5.169, 3.164], [3.002, 9.562, 1.974], [2.981, 9.275, 8.632], [2.807, 2.154, 2.162], [0.473, 5.562, 2.867], [7.484, 4.581, 0.2], [9.394, 8.288, 2.15], [4.946, 9.932, 10.361], [0.299, 0.395, 2.024], [4.066, 6.571, 6.936], [2.103, 0.519, 10.301], [10.092, 4.466, 8.32], [8.919, 5.78, 4.578], [1.149, 7.783, 3.859], [3.501, 8.674, 5.676], [10.283, 9.29, 9.883], [8.457, 10.351, 3.99], [7.252, 1.551, 0.95], [6.551, 7.808, 5.216], [1.244, 7.221, 7.823], [9.639, 2.574, 0.273], [8.674, 0.784, 8.526], [6.114, 8.226, 8.537]], "Hf": [[1.681, 4.287, 5.103], [6.075, 7.996, 2.043], [7.256, 5.446, 7.936], [5.668, 0.254, 7.005], [2.556, 0.641, 4.645], [1.486, 2.057, 7.423], [1.902, 4.538, 10.0], [3.303, 5.251, 2.512], [4.62, 2.833, 9.882], [1.586, 7.353, 0.38], [4.885, 5.98, 10.418], [8.824, 8.208, 6.987], [5.587, 0.525, 3.782], [7.538, 2.991, 5.869], [9.084, 3.014, 3.221], [4.352, 3.304, 6.669]], "N": [[8.116, 3.224, 1.216], [1.268, 5.491, 1.214], [6.046, 4.339, 9.547], [9.94, 6.987, 3.372], [1.98, 6.075, 3.988], [2.041, 0.493, 2.592], [0.793, 5.757, 8.813], [10.34, 4.375, 4.117], [2.871, 7.951, 7.27], [7.691, 4.286, 4.119], [7.931, 6.686, 5.925], [3.133, 9.602, 0.114], [9.812, 9.874, 2.918], [4.301, 10.329, 5.415], [4.878, 9.698, 8.539], [2.742, 2.466, 5.741], [8.81, 1.639, 4.737], [3.838, 4.327, 0.577]], "O": [[6.636, 5.706, 1.343], [2.24, 3.505, 3.139], [9.091, 9.642, 8.677], [0.429, 0.134, 0.183], [7.473, 1.207, 7.345], [2.129, 9.035, 4.64], [5.72, 8.239, 10.456], [7.803, 8.53, 1.521], [1.843, 8.236, 2.196], [8.652, 4.929, 9.47], [6.875, 9.399, 4.198], [10.424, 2.116, 1.801], [0.223, 3.193, 9.606], [9.07, 9.767, 5.691], [1.171, 8.556, 9.117], [0.032, 7.487, 6.628], [5.805, 1.918, 5.431], [7.708, 7.349, 8.597], [3.013, 3.326, 8.526], [0.99, 0.673, 5.866], [4.2, 1.677, 3.129], [2.786, 2.007, 0.371], [4.957, 1.915, 8.019], [3.335, 5.069, 6.418], [6.103, 4.327, 6.604], [5.669, 1.086, 0.184], [4.766, 9.594, 2.397], [4.272, 6.86, 1.669], [3.045, 6.475, 9.78], [10.042, 1.413, 7.634], [4.833, 4.582, 3.485], [4.796, 7.452, 5.542], [6.674, 8.932, 6.845], [2.238, 0.441, 8.536], [10.217, 8.058, 0.551], [8.514, 1.283, 10.194], [5.312, 6.593, 8.22], [0.667, 3.826, 6.888], [6.523, 6.878, 3.638], [7.234, 0.92, 2.605], [8.671, 4.115, 7.152]]}}, "structure_relaxed_by_dft": {"cubic_cell_side_angstrom": 10.536, "positions_angstrom": {"Al": [[9.804, 0.736, 5.972], [6.387, 5.151, 3.166], [2.983, 9.513, 1.965], [2.974, 9.252, 8.613], [2.804, 2.162, 2.135], [0.464, 5.542, 2.867], [7.466, 4.58, 0.206], [9.349, 8.265, 2.129], [4.938, 9.893, 10.344], [0.29, 0.397, 2.004], [4.061, 6.565, 6.914], [2.09, 0.517, 10.279], [10.079, 4.458, 8.294], [8.892, 5.758, 4.571], [1.108, 7.777, 3.84], [3.475, 8.654, 5.642], [10.243, 9.256, 9.854], [8.43, 10.341, 3.963], [7.248, 1.535, 0.956], [6.536, 7.793, 5.214], [1.248, 7.198, 7.798], [9.611, 2.583, 0.263], [8.653, 0.785, 8.505], [6.109, 8.205, 8.522]], "Hf": [[1.68, 4.288, 5.093], [6.048, 7.972, 2.051], [7.248, 5.434, 7.909], [5.657, 0.246, 6.977], [2.548, 0.66, 4.607], [1.483, 2.055, 7.415], [1.915, 4.509, 9.986], [3.293, 5.242, 2.508], [4.634, 2.81, 9.853], [1.554, 7.312, 0.355], [4.881, 5.969, 10.393], [8.812, 8.188, 6.972], [5.569, 0.528, 3.772], [7.521, 2.976, 5.863], [9.06, 3.0, 3.217], [4.343, 3.303, 6.658]], "N": [[8.089, 3.218, 1.219], [1.272, 5.459, 1.219], [6.039, 4.332, 9.52], [9.888, 6.966, 3.355], [1.957, 6.076, 3.988], [2.037, 0.495, 2.55], [0.794, 5.75, 8.811], [10.305, 4.36, 4.122], [2.868, 7.943, 7.247], [7.674, 4.27, 4.11], [7.901, 6.656, 5.927], [3.125, 9.57, 0.106], [9.799, 9.84, 2.913], [4.282, 10.306, 5.398], [4.872, 9.669, 8.522], [2.742, 2.466, 5.725], [8.789, 1.631, 4.729], [3.841, 4.313, 0.595]], "O": [[6.611, 5.703, 1.346], [2.231, 3.488, 3.139], [9.051, 9.613, 8.65], [0.417, 0.122, 0.174], [7.459, 1.212, 7.322], [2.108, 9.028, 4.609], [5.703, 8.198, 10.433], [7.759, 8.569, 1.521], [1.809, 8.202, 2.173], [8.639, 4.895, 9.449], [6.851, 9.383, 4.204], [10.4, 2.121, 1.79], [0.238, 3.171, 9.568], [9.045, 9.736, 5.673], [1.156, 8.536, 9.081], [0.038, 7.444, 6.593], [5.796, 1.903, 5.417], [7.701, 7.322, 8.59], [3.036, 3.328, 8.497], [0.993, 0.686, 5.846], [4.187, 1.677, 3.109], [2.77, 2.021, 0.344], [4.955, 1.892, 8.009], [3.327, 5.067, 6.403], [6.099, 4.311, 6.586], [5.66, 1.068, 0.202], [4.738, 9.565, 2.409], [4.249, 6.853, 1.675], [3.037, 6.449, 9.754], [10.021, 1.406, 7.621], [4.814, 4.569, 3.506], [4.784, 7.445, 5.519], [6.669, 8.908, 6.839], [2.237, 0.444, 8.514], [10.157, 8.011, 0.532], [8.491, 1.279, 10.172], [5.308, 6.581, 8.189], [0.675, 3.826, 6.878], [6.521, 6.86, 3.637], [7.246, 0.915, 2.615], [8.67, 4.111, 7.12]]}}, "run_times": ["melt and quench on the learned potential PET-MAD-S 1.6 (with VASP's single points, to correct its pressure), 6 runs (97 to 104 atoms): 5,313 to 10,399 s each on 4 vCPUs (AMD EPYC).", "r²SCAN+rVV10 relaxation in VASP, 6 runs (97 to 104 atoms): 210 to 437 s each on 16 vCPUs (AMD EPYC, Intel Xeon).", "r²SCAN response to a field in VASP, 4 runs (97 to 99 atoms): 1,182 to 1,620 s each on 16 vCPUs (AMD EPYC).", "r²SCAN+rVV10 force constants in VASP, 4 runs (97 to 99 atoms): 464 to 865 s each on 16 vCPUs (AMD EPYC, Intel Xeon).", "r²SCAN+rVV10 elastic constants in VASP, 6 runs (97 to 104 atoms): 791 to 1,166 s each on 16 vCPUs (AMD EPYC).", "HSE06 levels in VASP, 4 runs (97 to 99 atoms): 97 to 250 s each on 16 vCPUs (AMD EPYC, Intel Xeon).", "r²SCAN optical spectrum in VASP, 4 runs (97 to 99 atoms): 517 to 623 s each on 16 vCPUs (AMD EPYC, Intel Xeon)."]}